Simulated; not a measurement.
{"formula": "CaHg2TeO6", "space_group": "R-3", "property": "electric field gradients and quadrupole couplings", "method": {"name": "r²SCAN", "program": "dft", "known_error": "These runs use's own PAW data, which differ from the ground state's."}, "notes": ["The gradients are for atoms at rest. Vzz is the tensor's principal value of largest size. A coupling is the size of eQVzz/h, for the isotope's tabulated quadrupole moment Q (Stone, IAEA, INDC(NDS)-0833, 2021).", "Spin–orbit coupling is left out, which can move the gradients at and beside Hg and Te. In our tests it moved some heavy elements' by next to nothing, and Bi's in Bi₂Se₃ by over half.", "We haven't compared a gradient at Hg with measurement, so the known error doesn't cover it.", "The remaining notes are on the crystal's structure and ground state.", "The gap in r²SCAN is typically 20 to 30% too narrow, by our tests."], "structure": {"cell": {"a": 5.674, "c": 14.401}, "sites": [["Ca", "3a", 0, 0, 0], ["Hg", "6c", 0, 0, 0.2487], ["Te", "3b", 0, 0, 0.5], ["O", "18f", 0.0357, 0.2944, 0.5778]], "relaxed_in": "r²SCAN", "starting_structure": "a calculated one from the Alexandria database"}, "values": {"sites": {"Ca": {"Vzz_1e21_V_per_m2": 0.35, "asymmetry": 0.0, "isotope": "43Ca", "quadrupole_coupling_size_MHz": 0.349, "highest_NQR_line_MHz": 0.075}, "Hg": {"Vzz_1e21_V_per_m2": 42.3, "asymmetry": 0.0, "Vzz_axis": "along c", "isotope": "201Hg", "quadrupole_coupling_size_MHz": 396, "highest_NQR_line_MHz": 198}, "Te": {"Vzz_1e21_V_per_m2": -0.067, "asymmetry": 0.0}, "O": {"Vzz_1e21_V_per_m2": 10.4, "asymmetry": 0.71, "isotope": "17O", "quadrupole_coupling_size_MHz": 6.41, "highest_NQR_line_MHz": 1.78}}}, "ground_state": {"method": "r²SCAN", "program": "dft", "energy_above_hull_meV_per_atom": 1, "magnetic_order": "none"}, "run_times": {"this_property": ["r²SCAN single point with electric field gradients (10 atoms, 7×7×7 k-mesh): 33 s on 4 vCPUs (Intel Xeon)."]}}